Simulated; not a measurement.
{"formula": "AmCl3", "space_group": "P6_3/m", "property": "Bader charges", "method": {"name": "r²SCAN, with Bader's analysis of the density", "program": "our DFT code", "known_error": "In our tests on over 100 crystals, our DFT code's and VASP's mean charges of an element differed by 0.01 e in the median, and by about 0.3 e at most, in perchlorates, where our DFT code's match a calculation with all the electrons."}, "notes": ["A Bader charge is not an oxidation state: in a salt it's usually smaller, and in an alloy it also counts how the atoms share the space.", "Our own script averages the atoms' charges, and gives any maximum of the density on a bond between two like atoms of a non-metal or metalloid to those atoms.", "The values leave out spin–orbit coupling.", "The remaining notes are on the crystal's structure and ground state.", "Nearly all the compounds of Am from which the hull is built are copies of like elements' compounds, so a missing competing phase is likelier than usual.", "A partly filled 5f shell has several states in r²SCAN, and a calculation can end in one that is up to 0.1 eV per atom above the lowest, with another gap and another ranking of the magnetic orders. In our tests against measurement, r²SCAN bound trivalent americium too weakly, by about 0.8 eV for each Am atom, and tetravalent by 0.4. So it can make americium divalent where it really isn't.", "The ground state's moments on americium are the spins alone, without the orbital moments that spin–orbit coupling brings. In trivalent americium, the usual kind, the orbital moment cancels the spin, so americium may really have no moment.", "r²SCAN puts the filled 5f levels of americium too high and the empty ones too low, so the real gap may be much wider than r²SCAN's, as it was by 1.5 to 2 eV in our tests of three dioxides.", "The ground state's two gaps alone don't show whether spin–orbit coupling has inverted the bands.", "With spin–orbit coupling a gap in r²SCAN is usually too narrow, unless the bands are inverted, so it needn't be nearer the real one than the gap without.", "r²SCAN can choose the wrong magnetic order, or give one to a crystal that really has none."], "caution": "The crystal's structure or ground state is in some doubt; see the notes after the results.", "structure": {"cell": {"a": 7.425, "c": 4.243}, "sites": [["Am", "2c", "1/3", "2/3", 0.25], ["Cl", "6h", 0.3894, 0.0855, 0.25]], "relaxed_in": "r²SCAN", "starting_structure": "a measured one from the Crystallography Open Database"}, "values": {"mean_charges_e": {"Am": 2.05, "Cl": -0.68}, "mean_basin_volumes_Å3": {"Am": 18.8, "Cl": 26.3}}, "ground_state": {"method": "r²SCAN", "program": "our DFT code", "energy_above_hull_meV_per_atom": 0, "magnetic_order": "ferromagnetic"}, "notes_on_the_results": {"notes": ["The basins leave out 3% of the cell, where the density is under 0.001 electrons per bohr³.", "The remaining notes are on the crystal's structure and ground state.", "A distortion to a lower symmetry strains the crystal by up to 0.7% and shifts atoms by up to 0.04 Å, which is averaged out in the structure that is given."]}, "run_times": {"this_property": ["Our DFT code, r²SCAN single point with Bader charges (8 atoms, 180 k-points, spin-polarised): 24 s on 16 vCPUs (AMD EPYC)."]}}